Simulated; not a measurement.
{"formula": "V2Cr3", "space_group": "I4/mmm", "property": "Bader charges", "method": {"name": "r²SCAN, with Bader's analysis of the density", "program": "our DFT code", "known_error": "In our tests on over 100 crystals, our DFT code's and VASP's mean charges of an element differed by 0.01 e in the median, and by about 0.3 e at most, in perchlorates, where our DFT code's match a calculation with all the electrons."}, "notes": ["Sites are numbered by element in the order of the structure's list, and are given only where an element's atoms differ by 0.05 e or more.", "A Bader charge is not an oxidation state: in a salt it's usually smaller, and in an alloy it also counts how the atoms share the space.", "Our own script averages the atoms' charges, and gives any maximum of the density on a bond between two like atoms of a non-metal or metalloid to those atoms.", "Electrons between the atoms, as in an electride, count as an atom's unless the density has a maximum there.", "The remaining notes are on the crystal's structure and ground state.", "r²SCAN puts the magnetic metals Cr, Fe and Co too low in energy beside many of their compounds, so one that has been made can seem unstable, most of all where that element is among its competing phases.", "r²SCAN can give a metal moments that are too large, or that the real one lacks, and can choose the wrong order."], "structure": {"cell": {"a": 2.937, "c": 14.774}, "sites": [["V", "4e", 0, 0, 0.4021], ["Cr", "2a", 0, 0, 0], ["Cr", "4e", 0, 0, 0.2018]], "relaxed_in": "r²SCAN", "starting_structure": "a calculated one from the Alexandria database"}, "values": {"mean_charges_e": {"V": 0.45, "Cr": -0.3}, "charges_of_unlike_sites_e": {"Cr1": -0.47, "Cr2": -0.22}, "mean_basin_volumes_Å3": {"V": 11.6, "Cr": 13.5}}, "ground_state": {"method": "r²SCAN", "program": "our DFT code", "energy_above_hull_meV_per_atom": 25, "magnetic_order": "antiferromagnetic"}, "run_times": {"this_property": ["Our DFT code, r²SCAN single point with Bader charges (10 atoms, 800 k-points, spin-polarised): 31 s on 16 vCPUs (AMD EPYC)."]}}